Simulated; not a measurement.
{"formula": "Zr2FeCo", "space_group": "Fm-3m", "property": "orbital make-up of the electronic states", "method": {"name": "r²SCAN, with Löwdin's projections of the states", "program": "our DFT code", "known_error": "In our tests on 61 crystals, our DFT code and VASP agreed within 0.05 eV on a centre and 1 point on a share nine times in ten, but another choice of orbitals often changes a share by 10 to 60% of itself, and typically moves a centre by 0.1 eV, or by 0.3 for an early metal's d and 0.7 for a metal's p."}, "notes": ["Our DFT code projects the states on free atoms' orbitals, made orthogonal by Löwdin's method, and our own script averages over energy, so counts and shares are approximate.", "A shell's centre is the mean energy of the middle 80% of its filled states, over all its element's atoms, and its marks are the means around their 10% and 90% points. Its count includes its share of the bonds, so a formally empty shell has one too.", "Energies are from the Fermi level, and states are counted down to −12 eV, or −17 for Zr 4d. A shell may have gaps between its marks, so its centre is a mean and needn't be a level. Weight in a distant band can pull a mark far out, and the centre too.", "Densities of states are of both spins, and are converged to about 5%, except beside narrow peaks and in dips. Those at the Fermi level are averaged over about 0.1 eV, so beside a steep edge they take in its tail.", "The rest of the states lies in shells that aren't named, such as most elements' outer s, or in no orbital, as between the atoms. Most metals' empty p shells aren't projected on, so their neighbours' counts and shares take in part of that weight.", "The remaining notes are on the crystal's structure and ground state.", "r²SCAN puts the magnetic metals Cr, Fe and Co too low in energy beside many of their compounds, so one that has been made can seem unstable, most of all where that element is among its competing phases.", "r²SCAN can give a metal moments that are too large, or that the real one lacks, and can choose the wrong order."], "structure": {"cell": {"a": 6.399}, "sites": [["Zr", "8c", 0.25, 0.25, 0.25], ["Fe", "4a", 0, 0, 0], ["Co", "4b", 0.5, 0.5, 0.5]], "relaxed_in": "r²SCAN", "starting_structure": "a calculated one from the Alexandria database"}, "values": {"filled_shells": {"Zr 4d": {"electrons_per_atom": 3.2, "centre_eV": -2.23, "lower_mark_eV": -3.9, "upper_mark_eV": -0.7}, "Fe 3d": {"electrons_per_atom": 6.9, "centre_eV": -1.56, "lower_mark_eV": -2.9, "upper_mark_eV": -0.6}, "Co 3d": {"electrons_per_atom": 7.8, "centre_eV": -2.24, "lower_mark_eV": -3.5, "upper_mark_eV": -1.0}}, "states_at_the_fermi_level_per_eV_per_atom": 0.49, "mean_states_per_eV_per_atom_in_ranges_from_the_fermi_level": {"−1.5 to 0 eV": 1.18, "−0.3 to 0 eV": 0.52, "0 to 0.3 eV": 0.46, "0 to 1.5 eV": 0.71}, "shares_at_the_fermi_level_percent": {"Zr 4d": 44, "Fe 3d": 18, "Co 3d": 13, "the rest": 26}, "states_at_the_fermi_level_per_eV_per_atom_of_its_element": {"Zr 4d": 0.43, "Fe 3d": 0.34, "Co 3d": 0.25}}, "ground_state": {"method": "r²SCAN", "program": "our DFT code", "energy_above_hull_meV_per_atom": 48, "magnetic_order": "ferromagnetic"}, "notes_on_the_results": {"notes": ["Within 1.5 eV of the Fermi level the density of states, per eV and atom and averaged over about 0.1 eV, is highest (1.96) at the lower end of that range. Within 1.5 eV of the Fermi level it is lowest (0.43) at +0.15 eV."]}, "run_times": {"this_property": ["Our DFT code, r²SCAN single point with density of states (4 atoms, 10×10×10 k-mesh, 18×18×18 k-mesh for the density of states, spin-polarised): 35 s on 4 vCPUs (AMD EPYC)."]}}